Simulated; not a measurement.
{"property": "capture of carriers at a defect's level", "host": "monoclinic ZrO₂", "formula": "ZrO2", "space_group": "P2_1/c", "defect": "Ti on a site of Zr", "symbol": "Ti_Zr", "level": "(+1/0)", "series": ["Capture at the levels of Ti_Zr in monoclinic ZrO₂", "Capture at the (+1/0) level of Ti_Zr in monoclinic ZrO₂, alone and with a neighbouring defect", "Capture at the (+1/0) level of defects on a site of Zr in monoclinic ZrO₂", "Capture at the (+1/0) level of Ti on a cation's site, in several hosts"], "method": "Every value is calculated by DFT, and not measured, in our plane-wave PAW DFT code. Each is under its method's name: the screened hybrid HSE06; DD-r²SCAN, which is r²SCAN with a share of 1/ε∞ = 0.206 of unscreened exact exchange; the middle-range hybrid HISS; or plain r²SCAN, whose gap is too narrow. The cell has 144 sites, on r²SCAN's lattice, with one mean-value k-point and smooth cutoffs centred on 510 eV (HSE06 and HISS) and 540 eV (DD-r²SCAN and r²SCAN). Each charge's start came from a search of many sites, shapes and spins in r²SCAN and HSE06, on an earlier build. HSE06 relaxed those starts. To find two states that a downhill path joins, one charge's structure is then given the other charge and relaxed. Each method relaxed both states at those spins, and followed each along the line through the minima, with closed shells kept unpolarised. Lower electronic states were searched for at both minima's structures, and not at the other points. The points take a looser SCF tolerance than the default, which moved a test's energy by under 0.2 meV. Where the carrier leaves its orbital on the defect, the difference of the two curves is extended as a straight line. Levels have Kumagai and Oba's correction (Phys. Rev. B 89, 195205), and count from that method's own band edges. The ions beyond the cell are added, as a second vibration that a point charge displaces, to the relaxation energies, Huang–Rhys factors, light, barriers and cross-sections. Cross-sections follow Alkauskas, Yan and Van de Walle (Phys. Rev. B 90, 075202), on each method's anharmonic curves. All take HSE06's electron–phonon coupling with the bands within 26 meV of the edge, uncorrected for the cell's charge, and a point charge's Sommerfeld factor at HSE06's harmonic mean mass. That analysis is by our own code. There is no spin–orbit coupling, dispersion term, vibrational entropy or narrowing of the gap by vibrations.", "lab_check": {"result": "This kind missed most of the marks that were set before it was compared with measurements. Only its levels passed. The figures are HSE06's, mostly for Si, Ge and GaN, and no gate oxide or silicon nitride was checked.", "levels": "Passed in HSE06 and DD-r²SCAN, and missed in the other two. 55 of 57 were found, and missed by 0.13 eV on average (10% of the gap), and by up to 0.67. DD-r²SCAN's missed by 0.13, HISS's by 0.18 and r²SCAN's by 0.28. Differences within a host missed by 0.14 eV, which is 90% of their mean size, though those over 0.2 eV had the right sign in 93% of pairs. The only three in oxides (Ga₂O₃ and ZnO) were all about 0.4 eV too shallow (34 to 71% of their depth). HSE06's gaps of GaN and AlN are 8% too narrow, and the other hybrids' 5 to 16% too wide. Oxides' gaps may be further off.", "relaxation_energies": "Missed. 20 were too large by 0.17 eV on average (53% of the measured mean), as an offset and not a factor, and the other hybrids' were larger still. In GaN about 0.07 eV of that comes from how the measured ones are defined. Changes within a host were good to 28%, and those over 0.1 eV had the right sign in 96% of pairs. Ten phonon energies were 37% too low, largely as they leave out the ions beyond the cell.", "light": "Missed. All 16 energies were too low, by 0.45 eV on average (17%; DD-r²SCAN's missed by 12% and HISS's by 11%) and by up to 1.3 in ZnO, though changes over 0.2 eV within a host all had the right sign. Ten widths in GaN were within 11% on average, but their order was unreliable.", "cross_sections": "Missed badly. 30 of 44 got a value. The 16 that release under three times their relaxation energy were off by a median factor of 10, and by up to 10⁵. The other 14 were off by a median factor of about 6,000, and by up to 10¹⁰ or more, nearly all too low, as were all 7 at attractive centres.", "barriers": "Missed. The cross-sections' own had a value for only 11, which missed by 0.02 eV on average, or as much as their size. Of the 16 classical barriers on the curves, 8 were under 0.1 eV, and the rest were 0.12 to 2.3 eV. So a high barrier or a small cross-section here doesn't show that the real capture is slow."}, "known_error": "A random sample, of 69 levels of 25 defects, was repeated in HSE06 in a cell about twice as large, at one k-point. In gaps over 2 eV the levels moved by 0.3% of the gap on average, the relaxation energies by 1.5% of their mean and the barriers by 5% of theirs. In narrower gaps those were 1.3%, 7% and 27%, the last mostly in a few cases. Cross-sections typically moved under twofold, but at worst by over 10⁵ (in Ge). By the later, fuller set of those repeats, about one in nine distances between the minima, and one in seven Huang–Rhys factors, moved by 10% or more. Searching 26 crossings in all coordinates changed their barriers by about 20% of their mean, and lowered 5 by over 0.1 eV. In a small cell, VASP's HSE06 repeated 172 sums of the two relaxation energies to 0.3% of their mean in the wider gaps, and to 0.5% in the narrower. In one more it ended in another electronic state, and was 55% higher. A barrier that rests on an extended curve is rough. Searching 61 defects again, with three times the random moves, found a lower state at 7 of their 183 stable charges (4%).", "definitions": "Q is the mass-weighted distance along the straight line from the higher charge's minimum (x = 0) to the lower's (x = 1). A charge's relaxation energy is its energy at the other's structure above its own minimum. Its phonon energy is from the cell's curvature along Q about that minimum, and its Huang–Rhys factor counts the phonons in its relaxation. A barrier on the curves is the least classical energy at which the two states meet, with the carrier at its band's edge. Tunnelling or a crossing off the line can make a real activation energy far lower, and a repulsive centre's field adds to it. Marcus's is (released − λ)²/4λ, for the mean relaxation energy λ, where the two are within twofold. A capture is inverted if it releases more than the final charge's relaxation energy. Light's energies are vertical ones, between the level and that band's edge. They're given where they lie in the gap and both charges keep the carrier on the defect, and don't show that it glows. A width is at half height, for a Gaussian. It takes one vibration along the line for all those in the cell, and so is narrower than they would give wherever soft and stiff ones both take part. A cross-section is for direct capture by many phonons alone, into one final structure, and is the coefficient over √(3kT/m), with the density-of-states mass. It leaves out capture through excited or hydrogen-like states, other vibrations, Auger capture and light, so a real one can be far larger. The carrier is taken to be in its band, though many oxides trap holes by themselves. A host's atom between the sites, with an empty site beside it, has sometimes just swung aside by about 1 Å, with its bonds whole. A small v is a vacancy.", "notes_with_values_in_HSE06_unless_they_name_another_method": ["In this host HSE06 traps a hole with no defect, about 0.18 eV from its band's edge. So a defect binds one only by as much as its level is deeper than that.", "Some of these results are doubtful; see the notes after them."], "band_gap_eV": {"HSE06": 5.29, "DD-r²SCAN": 6.01, "HISS": 6.14, "r²SCAN": 4.15}, "level_above_valence_band_eV": {"HSE06": 0.43, "DD-r²SCAN": 0.85, "HISS": 0.95}, "distance_between_the_minima_u½Å": {"HSE06": 2.62, "DD-r²SCAN": 2.68, "HISS": 2.81}, "longest_move_of_an_atom_Å": {"HSE06": 0.24, "DD-r²SCAN": 0.25, "HISS": 0.27}, "part_of_each_relaxation_energy_from_ions_beyond_the_cell_eV": 0.27, "states": [{"charge": 1, "net_spin_μB": 1, "structure_in_HSE06": "One Ti lies on a 7-fold site of Zr, with 7 O at 1.86 to 2.30 Å.", "relaxation_is_a_rough_one_from_an_extended_curve_in": "HSE06, DD-r²SCAN and HISS", "relaxation_energy_eV": {"HSE06": 1.14, "DD-r²SCAN": 1.15, "HISS": 1.46}, "phonon_energy_meV": {"HSE06": 34, "DD-r²SCAN": 36, "HISS": 37}, "Huang_Rhys_factor": {"HSE06": 28.0, "DD-r²SCAN": 28.0, "HISS": 35.0}}, {"charge": 0, "net_spin_μB": 0, "structure_in_HSE06": "One Ti lies on a 7-fold site of Zr, with 7 O at 1.85 to 2.39 Å.", "relaxation_energy_eV": {"HSE06": 1.32, "DD-r²SCAN": 1.39, "HISS": 1.51}, "phonon_energy_meV": {"HSE06": 37, "DD-r²SCAN": 38, "HISS": 38}, "Huang_Rhys_factor": {"HSE06": 31.0, "DD-r²SCAN": 33.0, "HISS": 36.0}}], "electron_capture": {"reaction": "Ti_Zr(+1) + e⁻ → Ti_Zr(0)", "centre": "attractive", "energy_released_eV": {"HSE06": 4.86, "DD-r²SCAN": 5.16, "HISS": 5.18}, "barrier_on_the_curves_eV": {"HSE06": "over 2.5", "DD-r²SCAN": "over 2.5", "HISS": "over 2.5"}, "Marcus's_barrier_eV": {"HSE06": "over 2.5", "DD-r²SCAN": "over 2.5", "HISS": 2.29}, "emitted_light_eV": {"HSE06": 3.54, "DD-r²SCAN": 3.76, "HISS": 3.67}, "its_width_at_0_K_eV": {"HSE06": 0.58, "DD-r²SCAN": 0.59, "HISS": 0.6}, "doubts_on_the_cross_section": "In HSE06 the capture releases over three times its relaxation energy, where one vibration gives far too little, and other routes usually take over. The coupling along the line is very weak, as it is where symmetry forbids it, so other vibrations, or a band just past the edge, may carry the capture. An attractive centre often captures much faster through its hydrogen-like states.", "direct_multiphonon_cross_section_at_300_K_cm²": {"HSE06": "under 1e-24", "DD-r²SCAN": "under 1e-24", "HISS": "under 1e-24"}, "in_HSE06": {"coupling_eV_per_u½Å": 0.0008, "coupling_taken_at": "Ti_Zr(+1)", "Sommerfeld_factor_at_300_K": 9.7}}, "hole_capture": {"reaction": "Ti_Zr(0) + h⁺ → Ti_Zr(+1)", "centre": "neutral", "energy_released_eV": {"HSE06": 0.43, "DD-r²SCAN": 0.85, "HISS": 0.95}, "barrier_rests_on_an_extended_curve_in": "HSE06, DD-r²SCAN and HISS", "barrier_on_the_curves_eV": {"DD-r²SCAN": 0.03, "HISS": 0.05}, "Marcus's_barrier_eV": {"HSE06": 0.13, "DD-r²SCAN": 0.03, "HISS": 0.05}, "absorbed_light_that_frees_the_carrier_eV": {"HSE06": 1.75, "DD-r²SCAN": 2.25, "HISS": 2.47}, "doubts_on_the_cross_section": "A value over 1.3e-14 cm² passes what s-wave scattering allows at 300 K, so it only shows that the capture is very fast.", "direct_multiphonon_cross_section_at_300_K_cm²": {"HSE06": 1.4e-15, "DD-r²SCAN": 5.8e-14, "HISS": 2.1e-14}, "its_range_among_the_hybrids_in_decades": 1.6, "in_HSE06": {"coupling_eV_per_u½Å": 0.069, "coupling_taken_at": "Ti_Zr(+1)", "Sommerfeld_factor_at_300_K": 1.0, "coefficient_at_300_K_cm³_per_s": 9.2e-09, "cross_section_cm²": {"150 K": 4.2e-16, "450 K": 2.9e-15}, "its_activation_energy_near_300_K_eV": 0.05}}, "agreement_between_methods": {"the_level_lies": {"in the gap's lower half": "HSE06, DD-r²SCAN and HISS"}, "the_lower_barrier_on_the_curves_is": {"the hole's": "HSE06, DD-r²SCAN and HISS"}, "the_electron's_capture_is": {"inverted": "HSE06, DD-r²SCAN and HISS"}, "the_hole's_capture_is": {"not inverted": "HSE06, DD-r²SCAN and HISS"}, "range_of_λ_among_the_hybrids_as_percent_of_its_mean": 19}, "atoms_in_HSE06": {"orbital_that_takes_the_carrier": "By Löwdin's projections at x = 0.5 and one k-point, which can make like atoms differ, it has 60% on O4 (mostly p), 9% on O1 (mostly p) and 5% on O9 (mostly p), and 4% on the half of the atoms that is furthest from the defect.", "bonds_and_near_distances_that_change_most_Å_from_+1_to_0": ["O6–Ti1 2.128 → 2.363", "O4–Ti1 2.074 → 1.907", "Zr2–O4 2.262 → 2.103", "O2–Ti1 1.955 → 2.097", "Zr2–O11 2.152 → 2.279", "O4–Zr1 2.301 → 2.183"], "columns": "atom | place at x = 0, in Å from the defect's middle | move to x = 1, in Å | moments at x = 0 and 1, in μB | Bader charges likewise", "nearest_atoms": ["Ti1 | 0.00 0.00 0.00 | 0.23 0.07 0.05 | -0.02 0.00 | 2.42 2.42", "O1 | 1.26 -1.19 -0.67 | -0.01 -0.09 -0.01 | 0.08 0.00 | -1.23 -1.26", "O2 | -1.42 -0.97 0.93 | 0.04 0.02 0.02 | 0.00 0.00 | -1.33 -1.37", "O3 | -0.56 1.49 -1.31 | 0.03 0.03 0.01 | 0.00 0.00 | -1.35 -1.37", "O4 | 1.67 1.21 0.27 | 0.07 0.00 0.05 | 0.79 0.00 | -0.81 -1.28", "O5 | 0.84 -0.54 1.84 | 0.03 0.01 0.01 | 0.01 0.00 | -1.30 -1.29", "O6 | -1.03 -0.95 -1.60 | -0.01 -0.02 -0.05 | 0.00 0.00 | -1.35 -1.36", "O7 | -0.98 1.66 1.25 | -0.03 0.05 0.03 | 0.02 0.00 | -1.36 -1.37", "Zr1 | 2.57 0.51 2.26 | 0.00 0.05 -0.04 | 0.00 0.00 | 2.73 2.73", "O8 | 2.27 2.05 -2.27 | -0.01 0.01 -0.02 | 0.02 0.00 | -1.33 -1.33", "O9 | 1.40 2.05 2.90 | -0.01 0.00 0.07 | 0.04 0.00 | -1.33 -1.34", "O10 | 1.31 3.79 -0.66 | 0.00 0.05 -0.04 | 0.03 0.00 | -1.32 -1.34", "Zr2 | 3.09 2.81 -0.45 | -0.09 -0.09 0.04 | 0.01 0.00 | 2.73 2.73", "O11 | 4.12 4.28 -1.63 | 0.00 0.00 0.00 | 0.00 0.00 | -1.39 -1.39"]}, "curves_in_HSE06": {"columns": "x | Q in u½Å | the cell's energy in eV above its own minimum, of Ti_Zr(+1) | of Ti_Zr(0). Brackets mark a point that the curve leaves out, as one charge's electrons are changing their state there or before it, and a dash one that wasn't obtained.", "points": ["-1.52 | -3.98 | 2.617 | 6.541", "-1.14 | -2.98 | 1.413 | 4.682", "-0.76 | -2.00 | 0.613 | 3.188", "-0.39 | -1.03 | 0.158 | 2.011", "0.00 | 0.00 | 0.000 | 1.052", "0.25 | 0.66 | 0.059 | 0.600", "0.50 | 1.31 | 0.217 | 0.271", "0.75 | 1.97 | (0.411) | 0.069", "1.00 | 2.62 | (0.450) | 0.000", "1.36 | 3.56 | (0.585) | 0.150", "1.71 | 4.48 | (1.025) | 0.616", "2.05 | 5.38 | (1.800) | 1.420", "2.40 | 6.28 | (2.976) | 2.624"]}, "host_crystal": {"primitive_cell_Å": ["5.1534 0.0000 -0.0098", "0.0000 5.2249 0.0000", "-0.8617 0.0000 5.2606"], "supercell_matrix": [[-1, -2, -1], [1, -2, 1], [-2, 1, 1]], "nearest_image_Å": 12.5, "means_over_directions_in_r²SCAN": {"optical_permittivity": 4.86, "static_permittivity": 20.1, "mean_longitudinal_optical_phonon_meV": 87}, "masses_of_one_band_and_valley_in_HSE06": {"electron": {"density_of_states": 3.1, "harmonic_mean": 1.4}, "hole": {"density_of_states": 3.3, "harmonic_mean": 2.6}}}, "notes_on_the_results": {"notes_with_values_in_HSE06_unless_they_name_another_method": ["The search for starts, in HSE06 or r²SCAN, met a state well under its own lowest Ti_Zr(+1), at this charge or another, in which the host had rearranged further or another defect had formed. That state wasn't taken as a start.", "In r²SCAN a carrier spread over the cell on relaxing, so there are no values.", "With no defect, this host traps two holes in HSE06 as an O–O bond, and this level is little deeper than that, if at all. "]}, "run_times": ["HSE06 relaxation and search for lower electronic states in our DFT code, 3 runs (144 atoms): 23 to 28 s each on one H100.", "HSE06 in our DFT code: both charges' relaxations, the points of both curves, and the searches for lower electronic states (144 atoms): 201 s on one H100.", "HSE06 relaxation of the perfect supercell, and band edges in the primitive cell, in our DFT code (144 atoms): 16 s on one H200.", "HSE06 electron–phonon couplings with the band edges in our DFT code (144 atoms): 100 s on one H100.", "DD-r²SCAN in our DFT code: both charges' relaxations, the points of both curves, and the searches for lower electronic states (144 atoms): 261 s on one H100.", "DD-r²SCAN relaxation of the perfect supercell, and band edges in the primitive cell, in our DFT code (144 atoms): 24 s on one H200.", "HISS in our DFT code: both charges' relaxations, the points of both curves, and the searches for lower electronic states (144 atoms): 270 s on one H100.", "HISS relaxation of the perfect supercell, and band edges in the primitive cell, in our DFT code (144 atoms): 33 s on one H200.", "r²SCAN in our DFT code: both charges' relaxations, the points of both curves, and the searches for lower electronic states (144 atoms): 735 s on 32 vCPUs (AMD EPYC 9755).", "r²SCAN relaxation of the perfect supercell, and band edges in the primitive cell, in our DFT code (144 atoms): 12 s on 32 vCPUs (AMD EPYC)."]}